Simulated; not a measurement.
{"formula": "SrYAuTe3", "space_group": "Cmcm", "property": "effective masses", "method": {"name": "r²SCAN+rVV10 without spin–orbit coupling or phonons, as the bare bands' conductivity masses, averaged over each edge's carriers at 300 K", "program": "The DFT code and BoltzTraP2 26.3.1", "known_error": "In our tests against HSE06 with spin–orbit coupling, r²SCAN's mean masses were 8% off for the electrons of 12 semiconductors and 13% off for the holes of nine, which were mostly too light."}, "notes": ["A carrier's mass is the harmonic mean over directions.", "The distance to the next band is the least at one k-point, among the states within 0.1 eV of the edge.", "Spin–orbit coupling on its heavy atoms can change the masses markedly.", "Coordinates of k are in the reciprocal axes of the conventional cell.", "The remaining notes are on the crystal's structure and ground state.", "Without spin–orbit coupling, a narrow gap in r²SCAN+rVV10 of a compound of Sb, Te, Hg or Tl can be too wide as well as too narrow.", "With spin–orbit coupling a gap in r²SCAN+rVV10 is usually too narrow, so it needn't be nearer the real one than the gap without."], "structure": {"cell": {"a": 4.357, "b": 14.628, "c": 11.35}, "sites": [["Sr", "4c", 0, 0.2359, 0.25], ["Y", "4a", 0, 0, 0], ["Au", "4c", 0, 0.5333, 0.25], ["Te", "4c", 0, 0.912, 0.25], ["Te", "8f", 0, 0.3557, 0.5546]], "relaxed_in": "r²SCAN+rVV10", "starting_structure": "a calculated one from the Alexandria database"}, "values": {"electron_mass_mₑ": 0.76, "electron_masses_by_direction_mₑ": {"along a": 0.36, "along c": 1.7, "along b": 1.8}, "electron_density_of_states_mass_mₑ": 1.3, "effective_density_of_conduction_states_at_300_K_per_cm3": 3.5e+19, "conduction_bottom_at": "near k = (0, 0.81, 0)", "distance_to_the_next_conduction_band_eV": 0.0, "hole_mass_mₑ": 0.39, "hole_masses_by_direction_mₑ": {"along a": 0.18, "along c": 0.78, "along b": 1.2}, "hole_density_of_states_mass_mₑ": 0.52, "effective_density_of_valence_states_at_300_K_per_cm3": 9.3e+18, "valence_top_at": "Γ", "distance_to_the_next_valence_band_eV": 0.05}, "ground_state": {"method": "r²SCAN+rVV10", "program": "dft", "energy_above_hull_meV_per_atom": 13, "magnetic_order": "none"}, "run_times": {"this_property": ["r²SCAN+rVV10 single point with band energies, 6 runs (12 atoms, 80 k-points): from 10 s (bands at 69 k-points) to 26 s (bands at 320 k-points) on 16 vCPUs (AMD EPYC), summing to 1.8 min.", "r²SCAN+rVV10 single point with band energies (12 atoms, 80 k-points, bands at 1 k-point): 17 s on 4 vCPUs (AMD EPYC).", "BoltzTraP2, band interpolation and Boltzmann transport (12 atoms, 5 bands, 404 irreducible k-points): 23 s on 4 vCPUs (AMD EPYC).", "Together these used 32 vCPU-minutes."]}}